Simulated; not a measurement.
{"formula": "Nb2Ru3Zn2", "space_group": "C2/m", "property": "electric field gradients and quadrupole couplings", "method": {"name": "r²SCAN", "program": "dft", "known_error": "In our tests on 74 crystals, 83 quadrupole couplings of various elements lay typically 10% from the measured ones, and within 25% four times in five, though small ones can be far off."}, "notes": ["The gradients are for atoms at rest. Vzz is the tensor's principal value of largest size. A coupling is the size of eQVzz/h, for the isotope's tabulated quadrupole moment Q (Stone, IAEA, INDC(NDS)-0833, 2021). A site's number counts its element's sites in the structure's order."], "caution": "Some of these results are doubtful; see the notes after them.", "values": {"sites": {"Nb": {"Vzz_1e21_V_per_m2": 5.17, "asymmetry": 0.54, "Vzz_axis": "towards a neighbouring Ru", "isotope": "93Nb", "quadrupole_coupling_size_MHz": 40.0, "highest_NQR_line_MHz": 6.51}, "Ru1": {"Vzz_1e21_V_per_m2": -5.99, "asymmetry": 0.02, "isotope": "101Ru", "quadrupole_coupling_size_MHz": 66.6, "highest_NQR_line_MHz": 20.0}, "Ru2": {"Vzz_1e21_V_per_m2": 3.15, "asymmetry": 0.27, "isotope": "101Ru", "quadrupole_coupling_size_MHz": 35.1, "highest_NQR_line_MHz": 10.4}, "Zn": {"Vzz_1e21_V_per_m2": -4.63, "asymmetry": 0.82, "isotope": "67Zn", "quadrupole_coupling_size_MHz": 13.7, "highest_NQR_line_MHz": 3.72}}}, "structure": {"cell": {"a": 7.621, "b": 4.4, "c": 7.196, "beta": 118.38}, "sites": [["Nb", "4i", 0.2599, 0, 0.8379], ["Ru", "2a", 0, 0, 0], ["Ru", "4i", 0.4483, 0, 0.2563], ["Zn", "4i", 0.1806, 0, 0.4069]], "relaxed_in": "r²SCAN", "starting_structure": "a calculated one from the Alexandria database"}, "ground_state": {"method": "r²SCAN", "program": "dft", "energy_above_hull_meV_per_atom": 80, "magnetic_order": "none"}, "notes_on_the_results": {"notes": ["By Löwdin's projections, Nb's d orbitals hold 4.26 electrons, and dxy + dx²−y² − (dxz + dyz)/2 − dz² is 0.00, with z along the axis of Vzz. These counts move charge from anions to cations, so they compare only between sites with like neighbours, and to about 0.03 electron. A positive imbalance makes Vzz more positive, but uneven p orbitals, which aren't counted, often outweigh it.", "At Ru1, Ru2 and Zn, a coarser mesh of k-points may change the gradient by up to a quarter, or by 0.04 × 10²¹ V/m² where it is small.", "Where the asymmetry is near 1, Vzz's sign and axis say little."]}, "run_times": {"this_property": ["r²SCAN single point with electric field gradients, 2 runs (7 atoms): 15 s (1,875 k-points) and 73 s (3,971 k-points) on 16 vCPUs.", "r²SCAN single point (7 atoms, 847 k-points): 16 s on 16 vCPUs (Intel Xeon).", "Together these used 28 vCPU-minutes."]}}